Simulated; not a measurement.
{"formula": "Tl2SnGeI6", "space_group": "P4mm", "property": "Mössbauer parameters", "of": {"nucleus": "119Sn"}, "method": {"name": "r²SCAN+rVV10", "program": "dft", "known_error": "In our tests its isomer shifts missed 27 measured ones by 0.12 mm/s on average, and its splittings were typically a quarter off, and too large for tin(II)."}, "notes": ["The parameters are for atoms at rest. Velocities are for the γ ray of 23.87 keV. The splitting has the sign of eQVzz, for the excited level's tabulated quadrupole moment Q of −132 mb (Stone, IAEA, INDC(NDS)-0833, 2021).", "The isomer shift is against CaSnO₃ or SnO₂, from the density at the nucleus by a straight line that is fitted to the measured shifts of 27 sites. How well it ranks similar crystals hasn't been tested.", "Spin–orbit coupling is left out, which can move the gradients at and beside Tl, Sn and I. In our tests it moved some heavy elements' by next to nothing, and Bi's in Bi₂Se₃ by over half.", "The remaining notes are on the crystal's structure and ground state.", "The ground state's two gaps alone don't show whether spin–orbit coupling has inverted the bands.", "Without spin–orbit coupling, the gap in r²SCAN+rVV10 of a halide of Tl or Pb is typically about 10% too narrow.", "With spin–orbit coupling a gap in r²SCAN+rVV10 is usually too narrow, unless the bands are inverted, so it needn't be nearer the real one than the gap without."], "values": {"sites": {"Sn": {"isomer_shift_mm_per_s": 3.74, "quadrupole_splitting_mm_per_s": 0.28, "Vzz_1e21_V_per_m2": -3.34, "asymmetry": 0, "Vzz_axis": "along c (towards a neighbouring I)"}}}, "structure": {"cell": {"a": 8.447, "c": 6.153}, "sites": [["Tl", "2c", 0.5, 0, 0], ["Sn", "1a", 0, 0, 0.3587], ["Ge", "1b", 0.5, 0.5, 0.3787], ["I", "1a", 0, 0, 0.8361], ["I", "1b", 0.5, 0.5, 0.8148], ["I", "4d", 0.2562, 0.2562, 0.3125]], "relaxed_in": "r²SCAN+rVV10", "starting_structure": "a calculated one from the Alexandria database"}, "ground_state": {"method": "r²SCAN+rVV10", "program": "dft", "energy_above_hull_meV_per_atom": 90, "magnetic_order": "none"}, "notes_on_the_results": {"notes": ["By Löwdin's projections, Sn's valence shell holds 1.89 s and 1.80 p electrons, of which the p orbital along the axis of Vzz holds 0.62 electrons, and the two across it 0.59 each on average. These counts move charge from anions to cations, so they compare only between sites with like neighbours, and to about 0.03 electron. In our tests an imbalance of under 0.2 electron followed the gradient poorly. In a few test crystals an s electron was worth about +3.6 mm/s of shift, and a p electron −0.4."]}, "run_times": {"this_property": ["r²SCAN+rVV10 single point with electric field gradients (10 atoms, 96 k-points): 46 s on 4 vCPUs (Intel Xeon).", "r²SCAN+rVV10 single point (10 atoms, 96 k-points): 63 s on 4 vCPUs (Intel Xeon).", "Together these used 7.3 vCPU-minutes."]}}